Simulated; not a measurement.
{"formula": "C20H15N2OP", "space_group": "P-1", "property": "effective masses", "method": {"name": "r²SCAN+rVV10 without spin–orbit coupling or phonons, as the bare bands' conductivity masses, averaged over each edge's carriers at 300 K", "program": "The DFT code and BoltzTraP2 26.3.1"}, "notes": ["A carrier's mass is the harmonic mean over directions.", "The distance to the next band is the least at one k-point, among the states within 0.1 eV of the edge.", "A density-of-states mass gives the effective density of states at 300 K, and can lie under the conductivity mass where a band isn't parabolic.", "Values are capped at 50 mₑ. A heavier mass is only rough, and the interpolation's noise can make it far too light.", "Coordinates of k are in the reciprocal axes of the conventional cell.", "The remaining notes are on the crystal's structure and ground state.", "In a crystal of molecules, the gap in r²SCAN+rVV10 was typically 35 to 45% narrower than by G₀W₀ in our tests."], "caution": "Some of these results are doubtful; see the notes after them.", "values": {"electron_mass_mₑ": 17, "electron_masses_by_direction_mₑ": {"at 2° from c": 7.1, "at 19° from a": 44, "at 14° from the normal to the ac plane": "over 50"}, "electron_density_of_states_mass_mₑ": 9.9, "effective_density_of_conduction_states_at_300_K_per_cm3": 7.9e+20, "conduction_bottom_at": "zone-boundary point k = (0.5, −0.5, 0)", "distance_to_the_next_conduction_band_eV": 0.0, "hole_mass_mₑ": 15, "hole_masses_by_direction_mₑ": {"at 10° from b": 5.6, "at 15° from a": "over 50", "at 9° from the normal to the ab plane": "over 50"}, "hole_density_of_states_mass_mₑ": 10, "effective_density_of_valence_states_at_300_K_per_cm3": 7.9e+20, "valence_top_at": "zone-boundary point k = (0, 0.5, −0.5)", "distance_to_the_next_valence_band_eV": 0.08}, "structure": {"cell": {"a": 8.242, "b": 10.434, "c": 10.366, "alpha": 111.44, "beta": 103.53, "gamma": 92.09}, "sites": [["C", "2i", 0.0461, 0.2411, 0.1659], ["C", "2i", 0.0745, 0.1803, 0.2646], ["C", "2i", 0.1174, 0.7254, 0.3423], ["C", "2i", 0.1199, 0.1962, 0.0498], ["C", "2i", 0.156, 0.2045, 0.842], ["C", "2i", 0.1872, 0.6111, 0.2662], ["C", "2i", 0.1785, 0.0742, 0.2526], ["C", "2i", 0.2106, 0.4395, 0.7604], ["C", "2i", 0.2212, 0.8402, 0.4539], ["C", "2i", 0.2171, 0.4953, 0.6573], ["C", "2i", 0.224, 0.0877, 0.0365], ["C", "2i", 0.2618, 0.099, 0.8307], ["C", "2i", 0.2518, 0.0282, 0.1407], ["C", "2i", 0.2877, 0.518, 0.9052], ["C", "2i", 0.2995, 0.6282, 0.6992], ["C", "2i", 0.3606, 0.611, 0.3036], ["C", "2i", 0.3698, 0.6513, 0.9466], ["C", "2i", 0.3754, 0.7068, 0.8442], ["C", "2i", 0.3943, 0.8395, 0.4894], ["C", "2i", 0.4642, 0.725, 0.4153], ["H", "2i", 0.035, 0.6788, 0.828], ["H", "2i", 0.0167, 0.2115, 0.3532], ["H", "2i", 0.1068, 0.5228, 0.1783], ["H", "2i", 0.1592, 0.4339, 0.5442], ["H", "2i", 0.1656, 0.9293, 0.5105], ["H", "2i", 0.1987, 0.03, 0.3339], ["H", "2i", 0.2831, 0.4759, 0.9858], ["H", "2i", 0.3043, 0.6709, 0.619], ["H", "2i", 0.3169, 0.0633, 0.7404], ["H", "2i", 0.3306, 0.9457, 0.1282], ["H", "2i", 0.4155, 0.5216, 0.2464], ["H", "2i", 0.4279, 0.7117, 0.0598], ["H", "2i", 0.4344, 0.8122, 0.8771], ["H", "2i", 0.4005, 0.2738, 0.5559], ["H", "2i", 0.4758, 0.9283, 0.5757], ["P", "2i", 0.1049, 0.2648, 0.6951], ["O", "2i", 0.1533, 0.1669, 0.5683], ["N", "2i", 0.0879, 0.2541, 0.9504], ["N", "2i", 0.2963, 0.0418, 0.9259]], "relaxed_in": "r²SCAN+rVV10", "starting_structure": "a measured one from the Crystallography Open Database"}, "ground_state": {"method": "r²SCAN+rVV10", "program": "dft", "energy_above_hull_meV_per_atom": 221, "magnetic_order": "none"}, "notes_on_the_results": {"notes": ["Electrons, whose edge lies at the zone-boundary point k = (0.5, −0.5, 0): 7.06 mₑ at 2° from c, 43.6 at 19° from a and 59 at 14° from the normal to the ac plane, with a harmonic mean of 16.5. Their density-of-states mass, with all bands and valleys, is 9.93 mₑ. At the edge's own wavevector, the next band lies 0.05 eV higher. Among the states within 0.1 eV of the edge, that vertical distance falls to zero.", "Holes, whose edge lies at the zone-boundary point k = (0, 0.5, −0.5): 5.56 mₑ at 10° from b, 54 at 15° from a and 130 at 9° from the normal to the ab plane, with a harmonic mean of 14.5. Their density-of-states mass, with all bands and valleys, is 9.98 mₑ. At the edge's own wavevector, the next band lies 0.12 eV lower. Among the states within 0.1 eV of the edge, that vertical distance falls to about 0.08 eV.", "HSE06 puts the valence top at zone-boundary point k = (0, 0.5, 0), so the holes' masses may differ from these."], "on_the_method": {"known_error": "We have no test on crystals of molecules or on bands as narrow as its electrons' and holes', whose masses depend strongly on the functional, and whose real carriers often hop as small polarons."}}, "run_times": {"this_property": ["r²SCAN+rVV10 single point with band energies, 4 runs (78 atoms, 12 k-points): from 46 s (bands at 42 k-points) to 2.5 min (bands at 320 k-points) on 16 vCPUs (Intel Xeon), summing to 7.5 min.", "BoltzTraP2, band interpolation and Boltzmann transport (78 atoms, 6 bands, 291 irreducible k-points): 2 s on 4 vCPUs (AMD EPYC).", "Together these used 2.0 vCPU-hours."]}}